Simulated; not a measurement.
{"property": "capture of carriers at a defect's level", "host": "β-Si₃N₄", "formula": "Si3N4", "space_group": "P6_3/m", "defect": "B on a site of Si", "symbol": "B_Si", "level": "(0/-1)", "series": ["Capture at the levels of B_Si in β-Si₃N₄", "Capture at the (0/-1) level of B_Si in β-Si₃N₄, alone and with a neighbouring defect", "Capture at the (0/-1) level of defects on a site of Si in β-Si₃N₄", "Capture at the (0/-1) level of B on a cation's site, in several hosts"], "method": "Every value is calculated by DFT, and not measured, in our plane-wave PAW DFT code. Each is under its method's name: the screened hybrid HSE06; DD-r²SCAN, which is r²SCAN with a share of 1/ε∞ = 0.248 of unscreened exact exchange; the middle-range hybrid HISS; or plain r²SCAN, whose gap is too narrow. The cell has 168 sites, on r²SCAN's lattice, with one mean-value k-point and smooth cutoffs centred on 480 eV (HSE06 and HISS) and 510 eV (DD-r²SCAN and r²SCAN). Each charge's start came from a search of many sites, shapes and spins in r²SCAN and HSE06, on an earlier build. HSE06 relaxed those starts. To find two states that a downhill path joins, one charge's structure is then given the other charge and relaxed. Each method relaxed both states at those spins, and followed each along the line through the minima, with closed shells kept unpolarised. Lower electronic states were searched for at both minima's structures, and not at the other points. The points take a looser SCF tolerance than the default, which moved a test's energy by under 0.2 meV. Where the carrier leaves its orbital on the defect, the difference of the two curves is extended as a straight line. Levels have Kumagai and Oba's correction (Phys. Rev. B 89, 195205), and count from that method's own band edges. The ions beyond the cell are added, as a second vibration that a point charge displaces, to the relaxation energies, Huang–Rhys factors, light, barriers and cross-sections. Cross-sections follow Alkauskas, Yan and Van de Walle (Phys. Rev. B 90, 075202), on each method's anharmonic curves. All take HSE06's electron–phonon coupling with the bands within 26 meV of the edge, uncorrected for the cell's charge, and a point charge's Sommerfeld factor at HSE06's harmonic mean mass. That analysis is by our own code. There is no spin–orbit coupling, dispersion term, vibrational entropy or narrowing of the gap by vibrations.", "lab_check": {"result": "This kind missed most of the marks that were set before it was compared with measurements. Only its levels passed. The figures are HSE06's, mostly for Si, Ge and GaN, and no gate oxide or silicon nitride was checked.", "levels": "Passed in HSE06 and DD-r²SCAN, and missed in the other two. 55 of 57 were found, and missed by 0.13 eV on average (10% of the gap), and by up to 0.67. DD-r²SCAN's missed by 0.13, HISS's by 0.18 and r²SCAN's by 0.28. Differences within a host missed by 0.14 eV, which is 90% of their mean size, though those over 0.2 eV had the right sign in 93% of pairs. The only three in oxides (Ga₂O₃ and ZnO) were all about 0.4 eV too shallow (34 to 71% of their depth). HSE06's gaps of GaN and AlN are 8% too narrow, and the other hybrids' 5 to 16% too wide. Oxides' gaps may be further off.", "relaxation_energies": "Missed. 20 were too large by 0.17 eV on average (53% of the measured mean), as an offset and not a factor, and the other hybrids' were larger still. In GaN about 0.07 eV of that comes from how the measured ones are defined. Changes within a host were good to 28%, and those over 0.1 eV had the right sign in 96% of pairs. Ten phonon energies were 37% too low, largely as they leave out the ions beyond the cell.", "light": "Missed. All 16 energies were too low, by 0.45 eV on average (17%; DD-r²SCAN's missed by 12% and HISS's by 11%) and by up to 1.3 in ZnO, though changes over 0.2 eV within a host all had the right sign. Ten widths in GaN were within 11% on average, but their order was unreliable.", "cross_sections": "Missed badly. 30 of 44 got a value. The 16 that release under three times their relaxation energy were off by a median factor of 10, and by up to 10⁵. The other 14 were off by a median factor of about 6,000, and by up to 10¹⁰ or more, nearly all too low, as were all 7 at attractive centres.", "barriers": "Missed. The cross-sections' own had a value for only 11, which missed by 0.02 eV on average, or as much as their size. Of the 16 classical barriers on the curves, 8 were under 0.1 eV, and the rest were 0.12 to 2.3 eV. So a high barrier or a small cross-section here doesn't show that the real capture is slow."}, "known_error": "A random sample, of 69 levels of 25 defects, was repeated in HSE06 in a cell about twice as large, at one k-point. In gaps over 2 eV the levels moved by 0.3% of the gap on average, the relaxation energies by 1.5% of their mean and the barriers by 5% of theirs. In narrower gaps those were 1.3%, 7% and 27%, the last mostly in a few cases. Cross-sections typically moved under twofold, but at worst by over 10⁵ (in Ge). By the later, fuller set of those repeats, about one in nine distances between the minima, and one in seven Huang–Rhys factors, moved by 10% or more. Searching 26 crossings in all coordinates changed their barriers by about 20% of their mean, and lowered 5 by over 0.1 eV. In a small cell, VASP's HSE06 repeated 172 sums of the two relaxation energies to 0.3% of their mean in the wider gaps, and to 0.5% in the narrower. In one more it ended in another electronic state, and was 55% higher. A barrier that rests on an extended curve is rough. Searching 61 defects again, with three times the random moves, found a lower state at 7 of their 183 stable charges (4%).", "definitions": "Q is the mass-weighted distance along the straight line from the higher charge's minimum (x = 0) to the lower's (x = 1). A charge's relaxation energy is its energy at the other's structure above its own minimum. Its phonon energy is from the cell's curvature along Q about that minimum, and its Huang–Rhys factor counts the phonons in its relaxation. A barrier on the curves is the least classical energy at which the two states meet, with the carrier at its band's edge. Tunnelling or a crossing off the line can make a real activation energy far lower, and a repulsive centre's field adds to it. Marcus's is (released − λ)²/4λ, for the mean relaxation energy λ, where the two are within twofold. A capture is inverted if it releases more than the final charge's relaxation energy. Light's energies are vertical ones, between the level and that band's edge. They're given where they lie in the gap and both charges keep the carrier on the defect, and don't show that it glows. A width is at half height, for a Gaussian. It takes one vibration along the line for all those in the cell, and so is narrower than they would give wherever soft and stiff ones both take part. A cross-section is for direct capture by many phonons alone, into one final structure, and is the coefficient over √(3kT/m), with the density-of-states mass. It leaves out capture through excited or hydrogen-like states, other vibrations, Auger capture and light, so a real one can be far larger. The carrier is taken to be in its band, though many oxides trap holes by themselves. A host's atom between the sites, with an empty site beside it, has sometimes just swung aside by about 1 Å, with its bonds whole. A small v is a vacancy.", "band_gap_eV": {"HSE06": 5.77, "DD-r²SCAN": 6.95, "HISS": 6.62, "r²SCAN": 4.99}, "level_above_valence_band_eV": {"HSE06": 0.8, "DD-r²SCAN": 1.41, "HISS": 1.28, "r²SCAN": 0.34}, "distance_between_the_minima_u½Å": {"HSE06": 1.19, "DD-r²SCAN": 1.3, "HISS": 1.32, "r²SCAN": 0.98}, "longest_move_of_an_atom_Å": {"HSE06": 0.13, "DD-r²SCAN": 0.17, "HISS": 0.18, "r²SCAN": 0.11}, "part_of_each_relaxation_energy_from_ions_beyond_the_cell_eV": 0.21, "states": [{"charge": 0, "net_spin_μB": 1, "structure_in_HSE06": "One B lies on a 4-fold site of Si, with 4 N at 1.57 to 1.74 Å.", "relaxation_is_a_rough_one_from_an_extended_curve_in": "HSE06 and r²SCAN", "relaxation_energy_eV": {"HSE06": 0.73, "DD-r²SCAN": 0.9, "HISS": 0.98, "r²SCAN": 0.58}, "phonon_energy_meV": {"HSE06": 58, "DD-r²SCAN": 58, "HISS": 60, "r²SCAN": 48}, "Huang_Rhys_factor": {"HSE06": 11.0, "DD-r²SCAN": 13.0, "HISS": 15.0, "r²SCAN": 9.5}}, {"charge": -1, "net_spin_μB": 0, "structure_in_HSE06": "One B lies on a 4-fold site of Si, with 4 N at 1.60 to 1.62 Å.", "relaxation_energy_eV": {"HSE06": 0.97, "DD-r²SCAN": 1.12, "HISS": 1.18, "r²SCAN": 0.74}, "phonon_energy_meV": {"HSE06": 70, "DD-r²SCAN": 72, "HISS": 73, "r²SCAN": 70}, "Huang_Rhys_factor": {"HSE06": 12.0, "DD-r²SCAN": 14.0, "HISS": 15.0, "r²SCAN": 9.2}}], "electron_capture": {"reaction": "B_Si(0) + e⁻ → B_Si(-1)", "centre": "neutral", "energy_released_eV": {"HSE06": 4.96, "DD-r²SCAN": 5.54, "HISS": 5.35, "r²SCAN": 4.64}, "barrier_on_the_curves_eV": {"HSE06": "over 2.5", "DD-r²SCAN": "over 2.5", "HISS": "over 2.5", "r²SCAN": "over 2.5"}, "Marcus's_barrier_eV": {"HSE06": "over 2.5", "DD-r²SCAN": "over 2.5", "HISS": "over 2.5", "r²SCAN": "over 2.5"}, "emitted_light_eV": {"HSE06": 4.0, "DD-r²SCAN": 4.42, "HISS": 4.17, "r²SCAN": 3.9}, "its_width_at_0_K_eV": {"HSE06": 0.67, "DD-r²SCAN": 0.71, "HISS": 0.72, "r²SCAN": 0.65}, "absorbed_light_that_frees_the_carrier_eV": {"DD-r²SCAN": 6.44, "HISS": 6.33}, "doubts_on_the_cross_section": "In HSE06 the capture releases over three times its relaxation energy, where one vibration gives far too little, and other routes usually take over. The coupling along the line is very weak, as it is where symmetry forbids it, so other vibrations, or a band just past the edge, may carry the capture.", "direct_multiphonon_cross_section_at_300_K_cm²": {"HSE06": "under 1e-24", "DD-r²SCAN": "under 1e-24", "HISS": "under 1e-24", "r²SCAN": "under 1e-24"}, "in_HSE06": {"coupling_eV_per_u½Å": 0.0004, "coupling_taken_at": "B_Si(0)", "Sommerfeld_factor_at_300_K": 1.0}}, "hole_capture": {"reaction": "B_Si(-1) + h⁺ → B_Si(0)", "centre": "attractive", "energy_released_eV": {"HSE06": 0.8, "DD-r²SCAN": 1.41, "HISS": 1.28, "r²SCAN": 0.34}, "barrier_rests_on_an_extended_curve_in": "HSE06, DD-r²SCAN, HISS and r²SCAN", "barrier_on_the_curves_eV": {"HSE06": 0.0, "HISS": 0.03, "r²SCAN": 0.03}, "Marcus's_barrier_eV": {"HSE06": 0.0, "DD-r²SCAN": 0.04, "HISS": 0.01, "r²SCAN": 0.04}, "emitted_light_eV": {"DD-r²SCAN": 0.51, "HISS": 0.3}, "absorbed_light_that_frees_the_carrier_eV": {"HSE06": 1.77, "DD-r²SCAN": 2.53, "HISS": 2.46, "r²SCAN": 1.08}, "doubts_on_the_cross_section": "A value over 4.2e-14 cm² passes what s-wave scattering allows at 300 K, so it only shows that the capture is very fast.", "direct_multiphonon_cross_section_at_300_K_cm²": {"HSE06": 3.3e-13, "DD-r²SCAN": 7.5e-14, "HISS": 2.3e-13, "r²SCAN": 1.2e-13}, "its_range_among_the_hybrids_in_decades": 0.6, "in_HSE06": {"coupling_eV_per_u½Å": 0.07, "coupling_taken_at": "B_Si(0)", "Sommerfeld_factor_at_300_K": 21.0, "coefficient_at_300_K_cm³_per_s": 3.9e-06, "cross_section_cm²": {"150 K": 6.8e-13, "450 K": 2.2e-13}, "its_activation_energy_near_300_K_eV": -0.03}}, "agreement_between_methods": {"the_level_lies": {"in the gap's lower half": "HSE06, DD-r²SCAN, HISS and r²SCAN"}, "the_lower_barrier_on_the_curves_is": {"the hole's": "HSE06, DD-r²SCAN, HISS and r²SCAN"}, "the_electron's_capture_is": {"inverted": "HSE06, DD-r²SCAN, HISS and r²SCAN"}, "the_hole's_capture_is": {"inverted": "HSE06, DD-r²SCAN and HISS", "not inverted": "r²SCAN"}, "range_of_λ_among_the_hybrids_as_percent_of_its_mean": 23}, "atoms_in_HSE06": {"orbital_that_takes_the_carrier": "By Löwdin's projections at x = 0.5 and one k-point, which can make like atoms differ, it has 57% on N4 (mostly p), 8% on N5 (mostly p) and 8% on N6 (mostly p), and 5% on the half of the atoms that is furthest from the defect.", "bonds_and_near_distances_that_change_most_Å_from_0_to_-1": ["N4–B1 1.738 → 1.601", "Si2–N4 1.813 → 1.718", "Si1–N4 1.810 → 1.715", "B1–N1 1.570 → 1.617", "N2–B1 1.577 → 1.620", "N3–B1 1.577 → 1.619"], "columns": "atom | place at x = 0, in Å from the defect's middle | move to x = 1, in Å | moments at x = 0 and 1, in μB | Bader charges likewise", "nearest_atoms": ["B1 | 0.00 0.00 0.00 | -0.11 -0.07 0.00 | 0.01 0.00 | 2.25 2.25", "N1 | -0.27 1.55 0.00 | -0.02 -0.01 0.00 | 0.00 0.00 | -2.33 -2.32", "N2 | 0.69 -0.49 -1.33 | -0.02 -0.02 -0.01 | 0.02 0.00 | -2.32 -2.32", "N3 | 0.69 -0.48 1.33 | -0.02 -0.02 0.02 | 0.02 0.00 | -2.32 -2.32", "N4 | -1.58 -0.72 0.00 | 0.01 0.00 0.00 | 0.64 0.00 | -1.72 -2.33", "Si1 | -3.07 0.31 0.00 | 0.09 -0.04 0.00 | 0.03 0.00 | 3.17 3.18", "Si2 | -1.87 -2.51 0.00 | 0.01 0.10 0.00 | 0.03 0.00 | 3.17 3.18", "N5 | -1.70 -0.77 -2.81 | 0.00 0.00 -0.11 | 0.08 0.00 | -2.34 -2.40", "N6 | -1.70 -0.77 2.81 | 0.00 0.00 0.11 | 0.08 0.00 | -2.34 -2.40"]}, "curves_in_HSE06": {"columns": "x | Q in u½Å | the cell's energy in eV above its own minimum, of B_Si(0) | of B_Si(-1). Brackets mark a point that the curve leaves out, as one charge's electrons are changing their state there or before it, and a dash one that wasn't obtained.", "points": ["-2.20 | -2.62 | 2.587 | 6.548", "-1.60 | -1.90 | 1.390 | 4.510", "-1.04 | -1.23 | 0.595 | 2.894", "-0.50 | -0.60 | 0.142 | 1.647", "0.00 | 0.00 | 0.000 | 0.760", "0.25 | 0.30 | 0.035 | 0.437", "0.50 | 0.59 | 0.137 | 0.199", "0.75 | 0.89 | 0.295 | 0.051", "1.00 | 1.19 | (0.472) | 0.000", "1.42 | 1.68 | (0.677) | 0.151", "1.83 | 2.17 | – | 0.616", "2.22 | 2.64 | – | 1.419", "2.63 | 3.12 | – | 2.623"]}, "host_crystal": {"primitive_cell_Å": ["0.0000 0.0000 -2.9061", "3.8027 -6.5865 0.0000", "-7.6055 0.0000 0.0000"], "supercell_matrix": [[0, 2, 1], [0, 1, -1], [-4, -1, 0]], "nearest_image_Å": 13.2, "means_over_directions_in_r²SCAN": {"optical_permittivity": 4.02, "static_permittivity": 7.75, "mean_longitudinal_optical_phonon_meV": 130}, "masses_of_one_band_and_valley_in_HSE06": {"electron": {"density_of_states": 0.71, "harmonic_mean": 0.47}, "hole": {"density_of_states": 1.0, "harmonic_mean": 0.96}}}, "run_times": ["HSE06 relaxation and search for lower electronic states in our DFT code, 3 runs (168 atoms): 15 to 27 s each on one H100.", "HSE06 in our DFT code: both charges' relaxations, the points of both curves, and the searches for lower electronic states (168 atoms): 109 s on one H100.", "HSE06 relaxation of the perfect supercell, and band edges in the primitive cell, in our DFT code (168 atoms): 27 s on one H200.", "HSE06 electron–phonon couplings with the band edges in our DFT code (168 atoms): 105 s on one H100.", "DD-r²SCAN in our DFT code: both charges' relaxations, the points of both curves, and the searches for lower electronic states (168 atoms): 141 s on one H100.", "DD-r²SCAN relaxation of the perfect supercell, and band edges in the primitive cell, in our DFT code (168 atoms): 17 s on one H200.", "HISS in our DFT code: both charges' relaxations, the points of both curves, and the searches for lower electronic states (168 atoms): 150 s on one H100.", "HISS relaxation of the perfect supercell, and band edges in the primitive cell, in our DFT code (168 atoms): 37 s on one H200.", "r²SCAN in our DFT code: both charges' relaxations, the points of both curves, and the searches for lower electronic states (168 atoms): 589 s on 32 vCPUs (Intel Xeon).", "r²SCAN relaxation of the perfect supercell, and band edges in the primitive cell, in our DFT code (168 atoms): 12 s on 32 vCPUs (AMD EPYC)."]}